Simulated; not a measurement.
{"formula": "SrRh4In2Ge4", "space_group": "I-42m", "property": "orbital make-up of the electronic states", "method": {"name": "r²SCAN, with Löwdin's projections of the states", "program": "our DFT code", "known_error": "In our tests on 61 crystals, our DFT code and VASP agreed within 0.05 eV on a centre and 1 point on a share nine times in ten, but another choice of orbitals often changes a share by 10 to 60% of itself, and typically moves a centre by 0.1 eV, or by 0.3 for an early metal's d and 0.7 for a metal's p."}, "notes": ["Our DFT code projects the states on free atoms' orbitals, made orthogonal by Löwdin's method, and our own script averages over energy, so counts and shares are approximate.", "A shell's centre is the mean energy of the middle 80% of its filled states, over all its element's atoms, and its marks are the means around their 10% and 90% points. Its count includes its share of the bonds, so a formally empty shell has one too.", "Energies are from the Fermi level, and states are counted down to −12 eV, or −17 for In 5s, In 5p, Ge 4s and Ge 4p. A shell may have gaps between its marks, so its centre is a mean and needn't be a level. Weight in a distant band can pull a mark far out, and the centre too.", "Densities of states are of both spins, and are converged to about 5%, except beside narrow peaks and in dips. Those at the Fermi level are averaged over about 0.1 eV, so beside a steep edge they take in its tail.", "The rest of the states lies in shells that aren't named, such as most elements' outer s, or in no orbital, as between the atoms. Most metals' empty p shells aren't projected on, so their neighbours' counts and shares take in part of that weight.", "The empty d shell of Sr is projected on for the shares, and not for the counts.", "The d shell of Sr is wide enough to take in part of the neighbours' states, so its weight at the Fermi level can be too high.", "These states are calculated without spin–orbit coupling, which would split In 5p."], "values": {"filled_shells": {"Rh 4d": {"electrons_per_atom": 8.4, "centre_eV": -2.87, "lower_mark_eV": -5.1, "upper_mark_eV": -1.3}, "In 5s": {"electrons_per_atom": 1.3, "centre_eV": -5.41, "lower_mark_eV": -8.3, "upper_mark_eV": -1.3}, "In 5p": {"electrons_per_atom": 1.8, "centre_eV": -3.58, "lower_mark_eV": -9.4, "upper_mark_eV": -0.6}, "Ge 4s": {"electrons_per_atom": 1.4, "centre_eV": -8.78, "lower_mark_eV": -10.2, "upper_mark_eV": -3.6}, "Ge 4p": {"electrons_per_atom": 2.7, "centre_eV": -3.25, "lower_mark_eV": -5.9, "upper_mark_eV": -0.7}}, "states_at_the_fermi_level_per_eV_per_atom": 0.17, "mean_states_per_eV_per_atom_in_ranges_from_the_fermi_level": {"−1.5 to 0 eV": 0.51, "−0.3 to 0 eV": 0.35, "0 to 0.3 eV": 0.24, "0 to 1.5 eV": 0.31}, "shares_at_the_fermi_level_percent": {"Rh 4d": 45, "Ge 4p": 27, "In 5p": 14, "Sr 4d": 6, "In 5s": 2, "Ge 4s": 2, "the rest": 3}, "states_at_the_fermi_level_per_eV_per_atom_of_its_element": {"Sr 4d": 0.12, "Rh 4d": 0.21, "In 5s": 0.017, "In 5p": 0.13, "Ge 4s": 0.008, "Ge 4p": 0.13}}, "structure": {"cell": {"a": 6.929, "c": 8.712}, "sites": [["Sr", "2a", 0, 0, 0], ["Rh", "8i", 0.1569, 0.1569, 0.3974], ["In", "4c", 0, 0.5, 0], ["Ge", "8i", 0.1834, 0.1834, 0.6923]], "relaxed_in": "r²SCAN", "starting_structure": "a calculated one, made by putting other elements into a structure from the Materials Project or the Crystallography Open Database and relaxing it with the learned potential PET-OMat"}, "ground_state": {"method": "r²SCAN", "program": "our DFT code", "energy_above_hull_meV_per_atom": 3, "magnetic_order": "none"}, "notes_on_the_results": {"notes": ["Within 1.5 eV of the Fermi level the density of states, per eV and atom and averaged over about 0.1 eV, is highest (0.99) at the lower end of that range. Within 1.5 eV of the Fermi level it is lowest (0.16) at −0.05 eV."]}, "run_times": {"this_property": ["Our DFT code, r²SCAN single point with density of states, 2 runs (11 atoms, 7×7×7 k-mesh, 14×14×14 k-mesh for the density of states): 51 to 56 s each on 16 vCPUs (AMD EPYC).", "Of these, the runs added for the analysis of the shells (methods run: r²SCAN) used 15 vCPU-minutes.", "Of these, the runs added for the analysis of the Fermi level (methods run: r²SCAN) used 14 vCPU-minutes.", "A calculation may also rest on runs that weren't added for it."]}}